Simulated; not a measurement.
{"formula": "GaZrMoO6", "space_group": "P4_2nm", "property": "a calculation that gave no result", "of": {"calculation": "magnetocrystalline anisotropy", "settings": {"functional": "r2SCAN", "self-consistent": true}}, "method": {"name": "magnetocrystalline anisotropy, for the crystal as relaxed in r²SCAN+U (U = 2.7 eV on Mo)", "program": "dft"}, "notes": ["The remaining notes are on the crystal's structure and ground state.", "The gap in r²SCAN+U may be too narrow, but a U on Mo or W can also open a gap in a crystal that is really a metal.", "r²SCAN+U can choose the wrong magnetic order, or give one to a crystal that really has none.", "A U can give moments to a compound with one d electron that really has none, as it does the metal SrVO₃, and VO₂, whose ions really pair."], "structure": {"cell": {"a": 4.663, "c": 9.373}, "sites": [["Ga", "2a", 0, 0, 0], ["Zr", "2a", 0, 0, 0.3385], ["Mo", "2a", 0, 0, 0.6686], ["O", "4c", 0.1868, 0.1868, 0.833], ["O", "4c", 0.2026, 0.2026, 0.5049], ["O", "4c", 0.2088, 0.2088, 0.1598]], "relaxed_in": "r²SCAN+U (U = 2.7 eV on Mo)", "starting_structure": "a calculated one from the Alexandria database"}, "ground_state": {"method": "r²SCAN+U", "program": "dft", "energy_above_hull_meV_per_atom": 61, "magnetic_order": "antiferromagnetic"}, "notes_on_the_results": {"notes": ["The anisotropy is not settled, since letting the spins cant changes it by more than their canting explains, as where the runs fill the orbitals in different ways. The finest k-mesh has 75 points, with a smearing of 0.05 eV."]}, "run_times": {"this_calculation": ["r²SCAN single point with force-theorem magnetic anisotropy, stopped by an error (18 atoms, 75 k-points, spin-polarised): 35 s on 16 vCPUs (AMD EPYC).", "r²SCAN single point (18 atoms, 75 k-points, spin-polarised): 37 s on 4 vCPUs (AMD EPYC).", "pymatgen, Ewald sums of magnetic dipoles: 1 s on 4 vCPUs (AMD EPYC).", "r²SCAN+SOC single point, 4 runs (18 atoms, 75 k-points): 33 s to 2.1 min each on 16 vCPUs (AMD EPYC), summing to 4.9 min.", "Together these used 90 vCPU-minutes."]}}